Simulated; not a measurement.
{"formula": "InAlN2", "space_group": "Pmc2_1", "property": "pair of antisites", "of": {"defect": "Al and In on each other's sites", "charge": 0}, "method": {"name": "r²SCAN supercell, relaxed in a fixed cell", "program": "dft", "known_error": "It wasn't checked against measurement; in seven tests a larger cell changed it by up to 0.34 eV, and may change it by more where the two atoms aren't neighbours or leave their sites."}, "notes": ["Two nearby atoms of unlike elements, from among Al and In, were exchanged in a supercell of 64 atoms that repeats every 10.3 Å, and all atoms were relaxed in the fixed cell.", "Only the neutral defect was calculated, though in a crystal with a gap a charged one may cost less.", "The remaining notes are on the crystal's structure and ground state.", "The gap in r²SCAN is typically 20 to 30% too narrow, by our tests."], "values": {"energy_to_exchange_two_nearby_atoms_eV": 0.32}, "structure": {"cell": {"a": 3.294, "b": 5.771, "c": 5.372}, "sites": [["In", "2a", 0, 0.176, 0], ["Al", "2b", 0.5, 0.3394, 0.4984], ["N", "2a", 0, 0.1893, 0.5937], ["N", "2b", 0.5, 0.3659, 0.1484]], "relaxed_in": "r²SCAN", "starting_structure": "an ordered model of a disordered alloy, made by putting other elements into a structure from the Materials Project or the Crystallography Open Database and relaxing it with the learned potential PET-OMat"}, "ground_state": {"method": "r²SCAN", "program": "dft", "energy_above_hull_meV_per_atom": 39, "magnetic_order": "none"}, "notes_on_the_results": {"notes": ["The cheapest pair is Al–In (3.40 Å), whose exchange takes 0.32 eV.", "The mean distance to the atoms that were nearest to each site goes from 1.91 to 2.14 Å with In on Al's site (4 N) and from 2.15 to 1.93 Å with Al on In's site (4 N). The only distance that shortens by 0.4 Å or more, to under 3.6 Å, is N–N, from 3.61 to 3.12 Å.", "The crystal's gap in r²SCAN is 1.78 eV, and the swap leaves no level deep in it, and no free electrons or holes.", "A learned potential (PET-OMat) gave DFT its first guesses, and found no other low minimum by pushing the atoms around this pair, leaving aside any in which it goes back. Also relaxed: Al–In (3.25 Å), 0.01 eV higher; Al–In (3.28 Å), 0.04 eV higher; Al–In (3.30 Å), 0.04 eV higher.", "The remaining notes are on the crystal's structure and ground state.", "Another structure of this formula, one from the Materials Project in space group Pna2_1, lies 26 meV per atom below the crystal."]}, "run_times": {"this_property": ["The learned potential PET-OMat, relaxations of a supercell with an antisite pair (64 atoms, 4 defect positions): 28 s on 16 vCPUs (Intel Xeon).", "r²SCAN relaxation in a fixed cell, 5 runs (64 atoms, 2×2×2 k-mesh): from 16 s to 20 s (both of those: 4 steps) on 16 vCPUs (AMD EPYC), summing to 91 s.", "r²SCAN single point, 12 runs (64 atoms): from 16 s to 2.3 min (both of those: 2×2×2 k-mesh, spin-polarised) on 16 vCPUs, summing to 7.0 min.", "r²SCAN single point, 2 runs (8 atoms): 5 s (64 k-points) and 9 s (216 k-points) on 4 vCPUs (AMD EPYC).", "Together these used 2.4 vCPU-hours.", "Its runs, timed or not, include those on the perfect crystal."]}}